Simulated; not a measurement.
{"formula": "BaSn2O3", "space_group": "Pca2_1", "property": "Bader charges", "method": {"name": "r²SCAN+rVV10, with Bader's analysis of the density", "program": "our DFT code", "known_error": "In our tests on over 100 crystals, our DFT code's and VASP's mean charges of an element differed by 0.01 e in the median, and by about 0.3 e at most, in perchlorates, where our DFT code's match a calculation with all the electrons."}, "notes": ["A Bader charge is not an oxidation state: in a salt it's usually smaller, and in an alloy it also counts how the atoms share the space.", "Our own script averages the atoms' charges, and gives any maximum of the density on a bond between two like atoms of a non-metal or metalloid to those atoms.", "The values leave out spin–orbit coupling.", "The remaining notes are on the crystal's structure and ground state.", "The gap in r²SCAN+rVV10 is typically 20 to 30% too narrow, by our tests."], "caution": "The crystal's structure or ground state is in some doubt; see the notes after the results.", "values": {"mean_charges_e": {"Ba": 1.6, "Sn": 1.23, "O": -1.35}, "mean_basin_volumes_Å3": {"Ba": 25.1, "Sn": 23.0, "O": 15.5}}, "structure": {"cell": {"a": 9.573, "b": 8.54, "c": 5.75}, "sites": [["Ba", "4a", 0.0877, 0.1198, 0], ["Sn", "4a", 0.1219, 0.408, 0.5227], ["Sn", "4a", 0.1912, 0.7352, 0.9356], ["O", "4a", -0.005, 0.8115, 1.0307], ["O", "4a", 0.2033, 0.8937, 0.6569], ["O", "4a", 0.2586, 0.309, 0.7599]], "relaxed_in": "r²SCAN+rVV10", "starting_structure": "a calculated one from the Open Quantum Materials Database"}, "ground_state": {"method": "r²SCAN+rVV10", "program": "our DFT code", "energy_above_hull_meV_per_atom": 140, "magnetic_order": "none"}, "notes_on_the_results": {"notes": ["The remaining notes are on the crystal's structure and ground state.", "The crystal's relaxation moved far from the starting structure.", "Another structure of this formula, one from OQMD in space group C2/c, lies 28 meV per atom below the crystal."]}, "run_times": {"this_property": ["Our DFT code, r²SCAN+rVV10 single point with Bader charges (24 atoms, 90 k-points): 34 s on 16 vCPUs (Intel Xeon)."]}}